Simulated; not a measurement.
{"film": "hydrogenated amorphous carbon (a-C:H) with 36% H", "guest": "Ge", "charge": "0", "method": "Plane-wave PAW DFT in our DFT code, at Γ, in fixed periodic cells with one added atom of the guest. Many starts were proposed by a learned potential, and r²SCAN found every structure here, with a cutoff of 330 eV, coarse grids and a held total spin. Energies are single points at those structures, with a free spin and the program's search for lower electronic states, in r²SCAN, r²SCAN+rVV10 and PBEsol at 570 eV, and in HSE06 and DD-PBE0 at 510 eV. (The cutoffs are smooth, and the program's warnings quote their upper ends, 10% higher.) Another method may prefer another site, spin or path than r²SCAN's. DD-PBE0 is PBE0 with 1/ε∞ of exact exchange, here 0.27. A full shell with a wide gap was tested for a magnetic state only in r²SCAN. There is no spin–orbit coupling, and no thermal or zero-point term. A cell's highest filled and lowest empty Kohn–Sham levels are given where they lie at the guest, shifted for its images, which can put them outside the gap.", "cells": "The film is modelled by 5 periodic cells, with no surface, which were chosen from 12 for a low energy and a wide gap. Each was built from chosen groups, with no dangling bond, by Wooten, Winer and Weaire's bond switching on our own rough springs, at a chosen 1.75 g/cm³, so its chemistry is assumed, and a deposited film has more defects. The learned potential PET-MAD-S 1.6 then relaxed each, with or without a brief anneal, and kept whichever of 20 or more local disturbances lowered it, and r²SCAN+rVV10 relaxed it to zero stress. This record uses 2 of them.", "check_against_measurements": "This film and charge haven't been checked. In the method's main check, which it missed, singly charged ions' barriers in SiO₂ and As₂Se₃ were about a quarter too low. Six looser comparisons were from 56% too low to 31% too high, and four disputed or doubtful measurements were missed by factors of 2 to 9.", "known_errors": "Cells' barriers scatter by a median 21% of their mean. A missed chain leaves a barrier too high, and a missed site too low. Searched twice as hard from another seed, 11 barriers under 2.8 eV moved by a mean of 7% (37% at worst). Higher ones are usually too high: 11 moved by a mean of 12% (39% at worst), mostly downwards. The RPA, at r²SCAN's structures, differed from 113 full shells' barriers by a mean of 4%, and VASP's r²SCAN from 14 barriers by 1%. In cells four times as large, 9 barriers at charge +1 moved by a mean of 1.4%, and 3 other saddles weren't found again. Real films have rarer and deeper traps, and other defects, than a few small cells do.", "film_alone": {"atoms_in_a_cell": {"C": 96, "H": 54}, "density_g_per_cm3": 1.75, "r²SCAN_permittivity_at_Γ_as_a_median_of_three_cells": {"static": 3.82, "optical": 3.73}, "gap_at_Γ_eV": {"r²SCAN": 2.42, "r²SCAN+rVV10": 2.41, "PBEsol": 2.22, "HSE06": 3.15, "DD-PBE0": 4.03}}, "definitions": "A cell's barrier is the highest top on the lowest chain of hops found that takes the guest from its lowest site to a site at least 10 Å away, and counts from the lowest site. The search, in r²SCAN, pulled the guest from the low sites in many directions, ran elastic bands between some of them, converged the saddles that mattered, and relaxed to both sides of each. The other methods were run only at the first site and r²SCAN's one or two highest tops, so they can miss their own highest. It's that atom's own barrier, with no field and no other defect. The charge is the whole cell's, and the barrier has no correction for its images. The film's strain energy is that of its atoms as they stand, with the guest taken away, over the untouched film. Its lasting change compares the last site with the first, each emptied and relaxed. Two of the film's atoms count as bonded up to 0.33 Å over their covalent radii's sum, unless both are Si, Ge, B or P and they share two or more N, O or C neighbours. A bond is listed as broken or made only if their distance also changes by over 0.5 Å, and a metal's contacts with metals, Si or Ge aren't listed.", "this_charge's_mean_energy_over_the_stablest_at_mid-gap_eV": {"r²SCAN": 0.0, "HSE06": 0.0}, "methods_spread_percent_of_r²SCAN's": 8, "methods_agree_on_the_cells'_order": true, "by_cell": {"cell 1": {"search": "10 paths that a learned potential proposed, 138 pulls and 8 bands met 91 sites and 27 converged saddles, in 8,303 force calls, of which the last 3,804 gained little or nothing.", "r²SCAN": {"lowest_site": {"film's_bonds_changed": "none", "neighbours_Å": "C 2.04, C 2.06, C 2.43", "guest's_Bader_charge_e": 0.57, "cell's_moment_μB": 0, "highest_filled_level": {"over_the_film's_valence_edge_eV": 0.14, "share_on_the_guest": 0.25}, "film's_strain_energy_eV": 1.23, "atoms_within_3.6_Å_of_the_guest_xyz": "C 0.89 -0.21 1.82; C 0.29 1.15 1.69; C -2.21 0.60 0.81; H -1.43 1.94 -0.58; H -0.36 -2.17 1.31; H 0.91 2.03 1.51; C -2.48 -0.74 0.85; H -1.14 0.89 -2.44; C -2.44 1.63 -0.30; H 2.44 -1.70 0.09; C 2.31 -0.54 1.85; C 0.16 -0.95 2.92; H 0.35 -3.04 -0.34; C -0.81 1.30 2.75; C -0.74 -2.03 2.33; H 2.54 1.93 0.18; H -1.57 -1.70 -2.42; C 2.94 -1.33 0.97; C -2.26 1.26 2.17; C -2.20 -1.55 2.12; C -2.19 0.66 -2.57; C -3.01 1.06 -1.59"}, "highest_top": {"distance_from_the_lowest_site_Å": 6.2, "film's_bonds_changed_since_then": "none", "neighbours_Å": "C 2.13, C 2.21, C 2.31, C 2.37", "guest's_Bader_charge_e": 0.57, "cell's_moment_μB": 0.0, "guest's_Hirshfeld_moment_μB": 0.16, "film's_strain_energy_eV": 1.87, "atoms_within_3.6_Å_of_the_guest_xyz": "C -1.26 0.94 -1.44; C -0.03 0.57 -2.14; C 0.27 -1.83 -1.39; H 1.41 -0.83 1.66; C 0.63 -0.65 -2.19; H 0.70 1.08 2.19; H -2.14 0.31 -1.49; H -1.34 0.24 2.26; H -0.40 2.35 1.14; C 1.32 -2.27 -0.58; C -1.33 2.35 -1.18; H -2.54 -1.57 0.19; C 2.46 -0.56 1.62; H 1.10 -3.05 0.14; C 0.80 1.57 -2.73; C 2.75 -1.82 -0.62; C 3.19 -0.95 0.58; C -1.32 2.90 1.34; H 1.21 3.27 0.01; H -0.13 -1.36 3.22; C -0.70 -2.82 -2.03; C 1.95 -0.55 -2.93; C -1.61 0.93 3.06"}, "hops": [{"top_eV": 2.16, "neighbours_at_the_top_Å": "C 2.17, C 2.26, C 2.38", "next_site_eV": 1.4, "neighbours_there_Å": "C 1.99, C 2.01", "guest_moves_Å": 2.1, "film's_largest_move_Å": 1.4}, {"top_eV": 2.27, "neighbours_at_the_top_Å": "H 1.86", "next_site_eV": 0.75, "neighbours_there_Å": "H 1.57, C 2.02", "guest_moves_Å": 2.0, "film's_largest_move_Å": 1.5}, {"top_eV": 2.16, "neighbours_at_the_top_Å": "H 1.69, C 2.11, C 2.21, C 2.46", "next_site_eV": 0.79, "neighbours_there_Å": "C 2.00, C 2.02", "guest_moves_Å": 2.2, "film's_largest_move_Å": 2.0, "lesser_sites_passed": 1}, {"top_eV": 2.53, "neighbours_at_the_top_Å": "C 2.13, C 2.21, C 2.31, C 2.37", "next_site_eV": 1.6, "neighbours_there_Å": "C 2.04, H 2.08, C 2.08, C 2.16", "guest_moves_Å": 3.5, "film's_largest_move_Å": 0.9}, {"top_eV": 2.23, "neighbours_at_the_top_Å": "C 2.22, C 2.34", "next_site_eV": 0.65, "neighbours_there_Å": "C 2.05, C 2.08, C 2.42, C 2.56", "guest_moves_Å": 3.1, "film's_largest_move_Å": 0.9, "lesser_sites_passed": 1}, {"top_eV": 1.31, "neighbours_at_the_top_Å": "H 1.69, C 2.06, C 2.08", "next_site_eV": 0.78, "neighbours_there_Å": "H 1.58, C 2.12", "guest_moves_Å": 2.5, "film's_largest_move_Å": 2.1, "lesser_sites_passed": 1}], "film's_bonds_changed_at_the_end": {"broken": {"C–H": 1}}, "lasting_change_in_the_film_eV": 0.0}}, "cell 2": {"search": "8 paths that a learned potential proposed, 314 pulls (17 of them drawing together atoms of the film that had lost a bond) and 18 bands met 117 sites and 34 converged saddles, in 14,513 force calls, of which the last 7,469 gained little or nothing.", "r²SCAN": {"lowest_site": {"film's_bonds_changed": {"broken": {"C–H": 1}}, "neighbours_Å": "H 1.57, C 2.05, C 2.26", "guest's_Bader_charge_e": 0.78, "cell's_moment_μB": 0, "film's_strain_energy_eV": 3.5, "atoms_within_3.6_Å_of_the_guest_xyz": "H -0.16 1.56 0.13; C -1.89 -0.41 -0.66; C -1.34 -0.43 1.77; H 0.99 -0.97 1.87; C -2.21 0.09 0.70; H -1.94 -1.49 -0.74; H 1.29 -0.19 -2.69; H 0.56 -2.88 0.71; C -2.33 0.19 -1.98; C -1.12 0.47 2.82; H -1.40 -2.85 0.25; H 3.15 -0.45 -0.10; H -0.16 -1.24 -2.96; C 1.19 -1.88 2.41; C -1.79 1.53 -2.32; C -1.39 -1.96 2.34; C -3.00 1.21 1.04; H 2.20 -2.53 -0.70; C 1.48 -2.90 1.30; C -1.95 -2.69 1.16"}, "highest_top": {"distance_from_the_lowest_site_Å": 7.5, "film's_bonds_changed_since_then": "none", "neighbours_Å": "H 1.59, H 1.93, H 1.96, H 2.08", "guest's_Bader_charge_e": 0.44, "cell's_moment_μB": 0.0, "guest's_Hirshfeld_moment_μB": 0.56, "highest_filled_level": {"over_the_film's_valence_edge_eV": 0.89, "share_on_the_guest": 0.36}, "film's_strain_energy_eV": 2.88, "atoms_within_3.6_Å_of_the_guest_xyz": "H 0.40 -0.71 -1.37; H 0.26 1.54 -1.13; H -0.31 -1.87 0.49; H 1.80 -0.85 0.58; H -1.80 1.15 -0.94; H -2.23 -0.40 0.90; H 2.15 1.16 -0.57; H 0.58 2.35 1.25; C 0.09 -2.65 1.17; C 0.28 2.59 -1.51; C 2.39 -1.79 0.58; H -0.74 0.61 -3.03; H -0.05 -2.30 2.20; C -2.00 2.20 -1.19; C -3.10 -1.03 0.64; C 1.50 -2.99 0.75; H 2.89 -1.82 -0.39; C 2.60 2.10 -0.91; C 0.94 3.26 0.76; H -1.76 2.91 0.90; C -0.01 3.52 -0.39; C -3.31 -0.96 -0.88; C -1.54 3.22 -0.12"}, "hops": [{"top_eV": 1.86, "neighbours_at_the_top_Å": "H 1.55, C 2.24, C 2.30", "next_site_eV": 0.96, "neighbours_there_Å": "H 1.58, C 2.14, C 2.27", "guest_moves_Å": 2.9, "film's_largest_move_Å": 1.0}, {"neighbours_at_the_top_Å": "H 1.59, H 1.93, H 1.96, H 2.08", "next_site_eV": 1.56, "neighbours_there_Å": "H 1.55, H 1.56, C 2.12", "guest_moves_Å": 6.6, "film's_largest_move_Å": 3.3, "lesser_sites_passed": 4}, {"top_eV": 1.72, "neighbours_at_the_top_Å": "H 1.52, H 1.56, C 2.05, C 2.28", "next_site_eV": 1.37, "neighbours_there_Å": "H 1.55, H 1.58, C 2.22, C 2.35", "guest_moves_Å": 2.8, "film's_largest_move_Å": 3.2}], "film's_bonds_changed_at_the_end": {"broken": {"C–H": 1}}, "lasting_change_in_the_film_eV": 1.52}}}, "doubts": ["Some of these results are doubtful; see the notes after them."], "notes_on_the_results": {"doubts": ["At the highest top in cell 1, the state in r²SCAN, r²SCAN+rVV10, HSE06 and DD-PBE0 has opposite spins on different atoms, but the structure was found without spin.", "At the highest top in cell 2, in r²SCAN+rVV10, PBEsol, HSE06 and DD-PBE0, much of the spin lies in the film, away from the guest.", "At the highest top in cell 2, the state in r²SCAN+rVV10, PBEsol, HSE06 and DD-PBE0 has a moment of about 2 μB, but the structure was found with 0.", "At the highest top in cell 2, the state in r²SCAN has opposite spins on different atoms, but the structure was found without spin.", "At the highest top in cell 2, the program questions the state or energy in r²SCAN+rVV10, PBEsol, HSE06 and DD-PBE0 (unconfirmed_state).", "In cell 2 the single points put the barrier far from the search's own, so an electronic state probably differs.", "In cell 2 the guest leaves the film damaged, so a lower way probably exists, which may be a collective one."]}, "run_times": ["further relaxations at one charge, in r²SCAN at the searches' cutoff, in our DFT code, 2 runs (151 atoms): 1,158 to 1,237 s each on 8 vCPUs (AMD EPYC, Intel Xeon).", "a stretch of the search for hops, in r²SCAN at the searches' cutoff, in our DFT code, 5 runs (151 atoms): 2,150 to 7,378 s each on 16 vCPUs (AMD EPYC, AMD EPYC 9755, Intel Xeon).", "searches for saddles and their ends with a learned potential, and not DFT, 4 runs (151 atoms): 384 to 686 s each on one shared H100.", "saddles from proposed paths, in r²SCAN at the searches' cutoff, in our DFT code, 2 runs (151 atoms): 1,839 to 2,730 s each on 8 vCPUs (AMD EPYC, AMD EPYC 9755).", "bands that could complete a lower chain, in r²SCAN at the searches' cutoff, in our DFT code, 2 runs (151 atoms): 57 to 93 s each on one H100.", "single points in r²SCAN, with the search for lower states, in our DFT code, 6 runs (150 to 151 atoms): 107 to 1,000 s each on 8 vCPUs (AMD EPYC, AMD EPYC 9755, Intel Xeon).", "single points in r²SCAN, then r²SCAN+rVV10, then PBEsol, with the search for lower states, in our DFT code, 4 runs (151 atoms): 135 to 682 s each on 8 vCPUs (AMD EPYC 9755, Intel Xeon).", "single points in HSE06, then DD-PBE0, with the search for lower states, in our DFT code, 4 runs (151 atoms): 25 to 38 s each on one H100.", "relaxations of the film with the guest taken out, in r²SCAN at the searches' cutoff, in our DFT code, 2 runs (150 atoms): 177 to 284 s each on 4 vCPUs (AMD EPYC 9755)."]}